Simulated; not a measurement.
{"material": "amorphous SiO₂/largely crystalline HfO₂ with an oxide layer of 75% Ti and 25% Ce", "family": "dipole layers between amorphous silica and largely crystalline hafnia", "design": {"dopant": "Ti", "codopant": "Ce", "share": 25}, "added_cations_1e14_per_cm2": {"Ce": 1.81, "Ti": 5.44}, "method": "Learned potentials made this structure. NEP89 quenched the two films, and PET-MAD relaxed them, and then, with every mass set to 25 u, melted the middle of the stack at 5000 K, held it at 3200 K for 4.5 ps, cooled it to 1400 K in 9 ps and then to 100 K, and relaxed it. r²SCAN at 500 eV (PAW, Γ point, dipole correction) then relaxed it for up to 12 steps, towards 0.12 eV/Å. Atoms tagged 0 stayed where the potentials put them, and those tagged 2 moved as one body. The undoped stacks' and crystalline oxides' values were calculated beforehand in the DFT code, with the same PAW files. A threshold shift is the vacuum step of a blank, which is the same stack with a layer of HfO₂, less this stack's.", "check_against_measurements": "This method missed its check: for six elements, differences between mean shifts were 0.32 V off, where 0.25 was allowed and predicting no change gives 0.44. That supports a large change's direction, and not its size. The other quantities are unchecked. No measured shift was compared for Ce. Measured with Ti alone, in other stacks: about +0.25 V for 1 nm of its oxide (Maeng et al., Applied Physics Letters 96, 082905, 2010).", "limits": "There is no silicon channel, gate metal or fixed charge, and the layer was put at the interface by hand. The potentials have no explicit long-range electrostatics. PET-MAD's energies favour large dipoles more than r²SCAN's do, so it probably exaggerates differences between layers. The slab's free faces can set its gap. The melt's height is fixed by an assumed volume for each oxide, which the added thickness mostly repeats.", "note": "This is one small glass. Its step scatters from glass to glass by 0.6 to 1.2 V, depending on the layer, so only the mean of many is a prediction. A state's shares are as the DFT code divides it among the atoms, and another division would give other shares.", "zero_of_the_shifts": "The blank only adds HfO₂ to HfO₂, which should shift nothing, yet its vacuum step lies 0.26 ± 0.05 V from that of the stack with no layer, for an unknown cause. So the zero of these shifts is unsure by about that much, and those from the blank were mostly more negative than the measured ones.", "threshold_shift_of_all_cells_V": {"mean": -0.278, "standard_error": 0.061, "cells": 122, "mean_from_the_stack_with_no_layer": -0.015}, "r2SCAN": {"vacuum_step_hafnia_less_silica_eV": -1.588, "slab_gap_eV": 1.94, "highest_filled_state_shares": {"O": 0.92, "Si": 0.0, "Hf": 0.03, "Ti": 0.02, "Ce": 0.02}, "lowest_empty_state_shares": {"O": 0.04, "Si": 0.0, "Hf": 0.0, "Ti": 0.0, "Ce": 0.96}, "threshold_shift_V": -0.005, "largest_force_left_eV_per_angstrom": 0.144, "dopants": {"Ce": {"effective_coordination_number": 4.02, "oxygen_bond_angstrom": 2.131, "share_of_its_oxygens_on_Si": 0.38, "share_of_its_oxygens_on_Hf": 0.5}, "Ti": {"effective_coordination_number": 4.52, "oxygen_bond_angstrom": 1.87, "share_of_its_oxygens_on_Si": 0.32, "share_of_its_oxygens_on_Hf": 0.55}}, "Si_O_Si_bridges": 41, "oxygens_on_one_Si": 14, "O_O_bonds": 0}, "structure_from_the_learned_potentials": {"cell_angstrom": [10.5, 10.5, 29.0], "elements": "O O O Si O Si O Si O O O Si Si O Si O Si O O Si O O O Si Si O O O Si Si O Si O Si O Si O Si O Si O O Si O Si O O O O Si O O O O O O O O O O Si O Si O Si O O O O O Si O O O O O Hf O Hf Hf Hf Hf O O O O Hf O O Hf O O Hf O O Hf O O Hf O O O Hf O O O O Hf O Hf Hf O O O Hf O Hf O Hf O Hf O O Hf O O O O O O O O O O Hf Hf O Hf O Hf O O Hf O Ti O O O O Ti O Ti O O Ti O Ti Ce O O O Ti Ce O O O O O", "tags": "000101100101110000010110110111000110101010011011010010101100001101010001111121112211212122222212221121112121221222111212111222212112112122122112111111111111111111111111", "positions_angstrom": [[5.747, 2.725, 7.551], [1.735, 3.892, 5.582], [0.318, 4.396, 7.728], [6.128, 3.263, 9.006], [6.294, 5.914, 7.411], [4.249, 6.124, 17.017], [2.434, 4.442, 9.421], [0.259, 4.372, 6.101], [9.318, 0.576, 5.32], [9.789, 3.228, 12.778], [5.131, 6.697, 5.315], [9.414, 9.694, 10.521], [0.917, 4.91, 9.146], [1.173, 4.896, 12.601], [8.843, 1.992, 5.98], [10.344, 5.91, 5.698], [7.461, 5.685, 8.513], [9.013, 8.357, 5.96], [1.593, 8.544, 7.684], [6.863, 8.097, 10.281], [6.5, 4.325, 5.36], [5.466, 8.76, 9.767], [3.149, 2.809, 13.945], [5.953, 2.95, 5.962], [1.352, 8.102, 9.234], [6.649, 8.055, 11.907], [3.918, 0.04, 8.547], [0.04, 4.153, 10.306], [0.511, 3.653, 11.782], [4.133, 8.936, 8.891], [9.634, 3.344, 5.491], [9.035, 6.769, 6.162], [1.346, 0.962, 8.353], [3.774, 4.806, 10.259], [2.273, 0.404, 20.002], [6.416, 5.857, 5.781], [0.269, 8.856, 10.154], [2.049, 9.017, 6.202], [6.204, 2.113, 10.092], [10.226, 0.905, 8.383], [7.111, 6.566, 9.812], [4.352, 7.884, 7.654], [3.193, 3.701, 6.31], [0.954, 6.535, 9.253], [6.601, 4.109, 16.241], [0.735, 9.336, 5.344], [2.831, 8.533, 9.851], [1.283, 0.849, 15.368], [9.304, 1.963, 7.549], [5.996, 1.613, 11.625], [8.743, 6.346, 7.735], [9.842, 10.011, 7.657], [8.716, 1.502, 14.795], [4.4, 3.028, 5.397], [8.143, 8.961, 9.809], [3.531, 5.275, 6.791], [5.011, 4.334, 9.375], [3.967, 6.352, 10.551], [7.236, 1.981, 5.645], [2.794, 10.474, 6.309], [9.833, 9.723, 6.057], [7.792, 6.409, 5.207], [3.247, 2.667, 12.326], [4.377, 1.546, 11.963], [3.943, 6.858, 6.417], [9.684, 0.698, 9.91], [7.516, 4.09, 8.83], [6.897, 2.562, 12.6], [2.828, 7.73, 5.604], [3.059, 2.506, 7.432], [2.815, 0.906, 7.662], [5.49, 5.325, 16.357], [3.628, 5.296, 18.347], [0.744, 2.36, 17.901], [0.333, 5.995, 15.788], [6.161, 9.637, 16.654], [0.539, 5.625, 23.363], [3.878, 9.22, 13.918], [9.916, 1.077, 16.439], [0.321, 6.73, 19.605], [2.29, 8.29, 22.258], [7.538, 5.626, 23.363], [7.541, 3.926, 17.601], [5.732, 8.207, 20.14], [7.539, 6.878, 21.779], [3.705, 2.225, 17.944], [9.288, 8.289, 22.261], [5.748, 2.764, 16.002], [7.536, 4.154, 21.975], [5.785, 3.038, 22.265], [0.537, 9.405, 21.975], [9.286, 4.478, 23.79], [7.539, 0.374, 23.369], [7.536, 1.628, 21.787], [9.038, 5.701, 19.092], [0.538, 0.373, 23.369], [5.792, 9.727, 23.79], [2.288, 4.476, 23.793], [9.443, 5.022, 17.103], [2.23, 2.936, 20.125], [7.541, 9.407, 21.972], [8.485, 1.36, 17.798], [7.593, 6.932, 19.684], [2.282, 7.789, 20.028], [5.783, 1.67, 23.741], [1.339, 8.426, 14.601], [2.286, 6.918, 23.731], [2.189, 3.718, 18.265], [5.788, 6.921, 23.733], [4.037, 5.626, 23.361], [7.508, 2.322, 19.177], [4.034, 4.153, 21.973], [9.286, 9.725, 23.793], [9.289, 1.668, 23.741], [4.424, 6.623, 19.749], [0.723, 7.747, 17.938], [7.916, 8.443, 16.27], [2.285, 1.666, 23.744], [3.885, 2.331, 15.849], [5.785, 4.48, 23.787], [2.017, 9.364, 18.674], [6.306, 0.366, 13.945], [10.111, 3.485, 15.882], [2.286, 3.036, 22.268], [0.538, 6.878, 21.778], [4.038, 6.878, 21.778], [2.29, 9.724, 23.788], [3.982, 0.4, 15.679], [9.29, 6.919, 23.735], [9.355, 7.985, 20.204], [6.056, 5.634, 19.762], [0.538, 1.626, 21.786], [4.06, 9.921, 18.686], [9.396, 9.648, 16.087], [9.286, 3.038, 22.267], [4.211, 1.318, 19.654], [4.035, 1.627, 21.786], [5.791, 8.29, 22.259], [0.299, 10.399, 18.466], [4.04, 0.373, 23.368], [4.042, 9.406, 21.974], [9.268, 2.63, 20.115], [0.524, 1.472, 19.66], [0.538, 4.153, 21.976], [5.826, 9.42, 18.474], [2.581, 3.823, 16.263], [8.375, 6.529, 16.479], [6.232, 0.548, 19.195], [6.572, 0.106, 11.548], [5.378, 9.802, 14.922], [1.693, 2.474, 11.778], [1.432, 7.466, 16.123], [3.812, 4.01, 11.656], [7.455, 8.343, 18.28], [8.25, 2.872, 13.825], [2.418, 9.112, 16.714], [7.349, 9.579, 12.835], [1.206, 4.312, 14.639], [6.89, 8.529, 14.464], [5.672, 2.783, 20.104], [3.019, 6.511, 16.059], [2.342, 9.934, 15.08], [4.026, 7.595, 12.283], [9.065, 9.697, 12.119], [0.755, 5.114, 18.39], [3.628, 6.264, 13.437], [7.589, 4.237, 14.959], [4.737, 7.437, 17.859]]}, "structure_after_r2SCAN": {"cell_angstrom": [10.5, 10.5, 29.0], "elements": "O O O Si O Si O Si O O O Si Si O Si O Si O O Si O O O Si Si O O O Si Si O Si O Si O Si O Si O Si O O Si O Si O O O O Si O O O O O O O O O O Si O Si O Si O O O O O Si O O O O O Hf O Hf Hf Hf Hf O O O O Hf O O Hf O O Hf O O Hf O O Hf O O O Hf O O O O Hf O Hf Hf O O O Hf O Hf O Hf O Hf O O Hf O O O O O O O O O O Hf Hf O Hf O Hf O O Hf O Ti O O O O Ti O Ti O O Ti O Ti Ce O O O Ti Ce O O O O O", "tags": "000101100101110000010110110111000110101010011011010010101100001101010001111121112211212122222212221121112121221222111212111222212112112122122112111111111111111111111111", "positions_angstrom": [[5.747, 2.725, 7.551], [1.735, 3.892, 5.582], [0.318, 4.396, 7.728], [6.106, 3.307, 9.001], [6.294, 5.914, 7.411], [4.686, 6.398, 17.077], [2.502, 4.563, 9.436], [0.259, 4.372, 6.101], [9.318, 0.576, 5.32], [9.771, 3.135, 12.63], [5.131, 6.697, 5.315], [9.476, 9.683, 10.519], [0.95, 4.907, 9.141], [1.128, 4.927, 12.541], [8.843, 1.992, 5.98], [10.344, 5.91, 5.698], [7.461, 5.685, 8.513], [9.013, 8.357, 5.96], [1.593, 8.544, 7.684], [6.866, 8.094, 10.293], [6.5, 4.325, 5.36], [5.53, 8.801, 9.709], [3.353, 2.956, 13.973], [5.953, 2.95, 5.962], [1.388, 8.085, 9.228], [6.629, 8.086, 11.921], [3.918, 0.04, 8.547], [0.138, 4.055, 10.268], [0.56, 3.613, 11.78], [4.16, 8.938, 8.891], [9.634, 3.344, 5.491], [9.035, 6.769, 6.162], [1.346, 0.962, 8.353], [3.842, 4.873, 10.288], [2.677, 0.681, 20.047], [6.416, 5.857, 5.781], [0.336, 8.872, 10.154], [2.049, 9.017, 6.202], [6.115, 2.192, 10.125], [10.226, 0.905, 8.383], [7.106, 6.563, 9.819], [4.352, 7.884, 7.654], [3.193, 3.701, 6.31], [0.924, 6.535, 9.255], [6.987, 4.372, 16.217], [0.735, 9.336, 5.344], [2.875, 8.48, 9.834], [1.626, 1.063, 15.437], [9.304, 1.963, 7.549], [6.063, 1.65, 11.657], [8.743, 6.346, 7.735], [9.842, 10.011, 7.657], [8.967, 1.772, 14.923], [4.4, 3.028, 5.397], [8.192, 8.922, 9.868], [3.531, 5.275, 6.791], [5.04, 4.454, 9.326], [4.051, 6.382, 10.784], [7.236, 1.981, 5.645], [2.794, 10.474, 6.309], [9.833, 9.723, 6.057], [7.792, 6.409, 5.207], [3.361, 2.68, 12.365], [4.452, 1.501, 12.068], [3.943, 6.858, 6.417], [9.695, 0.69, 9.909], [7.516, 4.09, 8.83], [6.907, 2.647, 12.631], [2.828, 7.73, 5.604], [3.059, 2.506, 7.432], [2.815, 0.906, 7.662], [5.912, 5.625, 16.364], [4.07, 5.552, 18.386], [1.104, 2.687, 17.929], [0.766, 6.282, 15.853], [6.559, 9.888, 16.684], [0.952, 5.894, 23.395], [4.322, 9.146, 14.027], [10.25, 1.346, 16.454], [0.744, 7.007, 19.647], [2.703, 8.558, 22.29], [7.951, 5.895, 23.395], [7.946, 4.183, 17.556], [6.15, 8.481, 20.175], [7.952, 7.147, 21.812], [4.051, 2.42, 17.928], [9.701, 8.558, 22.293], [6.064, 3.056, 16.01], [7.949, 4.423, 22.008], [6.198, 3.307, 22.297], [0.95, 9.673, 22.008], [9.7, 4.747, 23.822], [7.952, 0.642, 23.401], [7.949, 1.896, 21.82], [9.457, 5.964, 19.12], [0.951, 0.641, 23.402], [6.206, 9.995, 23.823], [2.701, 4.745, 23.825], [9.892, 5.269, 17.135], [2.659, 3.217, 20.135], [7.954, 9.676, 22.004], [8.888, 1.621, 17.874], [8.022, 7.195, 19.708], [2.685, 8.074, 20.078], [6.196, 1.939, 23.774], [1.762, 8.644, 14.602], [2.699, 7.187, 23.763], [2.592, 3.991, 18.262], [6.201, 7.19, 23.765], [4.45, 5.894, 23.393], [7.91, 2.59, 19.228], [4.448, 4.421, 22.005], [9.699, 9.993, 23.826], [9.702, 1.937, 23.774], [4.85, 6.879, 19.798], [1.15, 8.036, 17.985], [8.316, 8.667, 16.295], [2.698, 1.935, 23.776], [4.219, 2.565, 15.861], [6.198, 4.749, 23.819], [2.422, 9.65, 18.719], [6.66, 0.434, 13.92], [10.538, 3.794, 15.862], [2.699, 3.304, 22.3], [0.951, 7.146, 21.81], [4.451, 7.147, 21.81], [2.703, 9.992, 23.821], [4.355, 0.644, 15.512], [9.703, 7.188, 23.767], [9.763, 8.248, 20.234], [6.478, 5.906, 19.832], [0.951, 1.894, 21.818], [4.463, 10.19, 18.715], [9.773, 9.897, 16.14], [9.699, 3.306, 22.299], [4.598, 1.588, 19.679], [4.448, 1.896, 21.818], [6.204, 8.558, 22.291], [0.719, 10.7, 18.494], [4.453, 0.642, 23.401], [4.456, 9.674, 22.007], [9.675, 2.916, 20.151], [0.929, 1.77, 19.682], [0.951, 4.421, 22.008], [6.236, 9.68, 18.524], [3.0, 4.126, 16.268], [8.797, 6.762, 16.5], [6.628, 0.817, 19.234], [6.726, 0.181, 11.518], [5.762, 9.921, 14.98], [1.796, 2.484, 11.867], [1.848, 7.731, 16.184], [3.933, 3.974, 11.617], [7.864, 8.611, 18.303], [8.347, 2.964, 13.788], [2.81, 9.424, 16.741], [7.483, 9.575, 12.775], [1.647, 4.657, 14.593], [7.248, 8.635, 14.511], [6.06, 3.052, 20.119], [3.46, 6.844, 16.148], [2.701, 10.189, 15.106], [3.979, 7.513, 12.574], [9.205, 9.687, 12.131], [1.202, 5.412, 18.439], [3.317, 6.092, 13.643], [7.883, 4.448, 14.863], [5.184, 7.706, 17.917]]}, "run_times": ["melt and quench of 2 cells with the learned potential PET-MAD, 64 runs (168 atoms): 2,931 to 5,860 s each on 4 vCPUs (AMD EPYC).", "r²SCAN relaxation, 128 runs (168 atoms): 215 to 11,271 s each on 16 vCPUs (AMD EPYC, Intel Xeon).", "HSE06 single point, 4 runs (168 atoms): 455 to 694 s each on 16 vCPUs (AMD EPYC)."]}